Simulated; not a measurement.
{"material": "amorphous SiO₂/largely crystalline HfO₂ with an oxide layer of 50% Ba and 50% Po", "family": "dipole layers between amorphous silica and largely crystalline hafnia", "design": {"dopant": "Ba", "codopant": "Po", "share": 50}, "added_cations_1e14_per_cm2": {"Ba": 3.63, "Po": 3.63}, "method": "Learned potentials made this structure. NEP89 quenched the two films, and PET-MAD relaxed them, and then, with every mass set to 25 u, melted the middle of the stack at 5000 K, held it at 3200 K for 4.5 ps, cooled it to 1400 K in 9 ps and then to 100 K, and relaxed it. r²SCAN at 500 eV (PAW, Γ point, dipole correction) then relaxed it for up to 12 steps, towards 0.12 eV/Å. Atoms tagged 0 stayed where the potentials put them, and those tagged 2 moved as one body. The undoped stacks' and crystalline oxides' values were calculated beforehand in the DFT code, with the same PAW files. A threshold shift is the vacuum step of a blank, which is the same stack with a layer of HfO₂, less this stack's.", "check_against_measurements": "This method missed its check: for six elements, differences between mean shifts were 0.32 V off, where 0.25 was allowed and predicting no change gives 0.44. That supports a large change's direction, and not its size. The other quantities are unchecked. No measured shift was compared for Ba. No measured shift was compared for Po.", "limits": "There is no silicon channel, gate metal or fixed charge, and the layer was put at the interface by hand. The potentials have no explicit long-range electrostatics. PET-MAD's energies favour large dipoles more than r²SCAN's do, so it probably exaggerates differences between layers. The slab's free faces can set its gap. The melt's height is fixed by an assumed volume for each oxide, which the added thickness mostly repeats.", "note": "This is one small glass. Its step scatters from glass to glass by 0.6 to 1.2 V, depending on the layer, so only the mean of many is a prediction. A state's shares are as the DFT code divides it among the atoms, and another division would give other shares.", "zero_of_the_shifts": "The blank only adds HfO₂ to HfO₂, which should shift nothing, yet its vacuum step lies 0.26 ± 0.05 V from that of the stack with no layer, for an unknown cause. So the zero of these shifts is unsure by about that much, and those from the blank were mostly more negative than the measured ones.", "threshold_shift_of_all_cells_V": {"mean": -1.152, "standard_error": 0.073, "cells": 127, "mean_from_the_stack_with_no_layer": -0.888}, "r2SCAN": {"vacuum_step_hafnia_less_silica_eV": -1.271, "slab_gap_eV": 2.675, "highest_filled_state_shares": {"O": 0.94, "Si": 0.03, "Hf": 0.0, "Ba": 0.03, "Po": 0.0}, "lowest_empty_state_shares": {"O": 0.47, "Si": 0.0, "Hf": 0.08, "Ba": 0.0, "Po": 0.45}, "threshold_shift_V": 0.244, "largest_force_left_eV_per_angstrom": 0.648, "dopants": {"Ba": {"effective_coordination_number": 4.69, "oxygen_bond_angstrom": 2.664, "share_of_its_oxygens_on_Si": 0.79, "share_of_its_oxygens_on_Hf": 0.26}, "Po": {"effective_coordination_number": 3.63, "oxygen_bond_angstrom": 2.103, "share_of_its_oxygens_on_Si": 0.31, "share_of_its_oxygens_on_Hf": 0.75}}, "Si_O_Si_bridges": 40, "oxygens_on_one_Si": 17, "O_O_bonds": 0}, "structure_from_the_learned_potentials": {"cell_angstrom": [10.5, 10.5, 30.0], "elements": "O Si O Si O O O O O O Si O Si O O O O Si O Si O O O Si O O Si O O O O Si Si Si O O Si O Si O O O O O O O Si Si Si O Si O Si Si O Si O O O O Si O Si Si O O O O O O Si O O Hf O O O O O O O Hf O O Hf O O Hf Hf Hf Hf O O O O O Hf O O O O O Hf O Hf Hf Hf O Hf O Hf Hf O O O Hf O Hf Hf O O O O Hf O O O O O O Hf O O Hf O O Hf O O Hf Hf O O O O O O O Ba O O Ba O O O O O Po Ba Po Ba Po O Po", "tags": "10001100010110110101101110011001111100011100111000100111100001000000010011211212221112221112221121211221212112211211211221221222211222112112221111111111111111111111", "positions_angstrom": [[0.656, 3.308, 10.782], [8.499, 0.38, 6.634], [6.005, 5.307, 8.226], [9.253, 5.872, 7.169], [3.912, 10.113, 15.847], [7.145, 3.652, 9.914], [2.183, 1.842, 8.414], [8.112, 10.235, 8.077], [0.698, 2.908, 6.494], [4.08, 9.943, 11.21], [9.8, 2.844, 7.341], [9.808, 4.924, 12.468], [10.282, 2.031, 10.261], [5.594, 0.103, 7.607], [0.342, 3.498, 14.943], [6.273, 9.09, 9.693], [1.512, 9.627, 8.083], [5.509, 9.099, 11.111], [10.091, 1.973, 8.678], [9.599, 7.052, 9.986], [4.604, 4.024, 10.205], [7.318, 10.379, 5.622], [6.657, 1.097, 9.828], [1.56, 2.884, 15.779], [6.438, 9.844, 12.223], [7.854, 5.862, 6.336], [1.434, 7.113, 6.319], [9.34, 7.182, 13.644], [2.739, 8.075, 10.027], [1.994, 0.681, 6.054], [9.397, 4.352, 7.707], [8.628, 6.112, 12.61], [0.197, 9.663, 11.365], [3.75, 2.657, 19.205], [0.263, 5.943, 10.281], [1.655, 9.229, 11.883], [5.011, 2.874, 6.419], [5.503, 6.865, 6.118], [4.252, 7.87, 6.126], [8.434, 6.765, 11.101], [1.96, 5.129, 12.256], [0.486, 0.644, 10.714], [9.069, 6.907, 8.432], [4.816, 9.271, 5.41], [10.1, 8.587, 10.301], [3.266, 8.142, 13.256], [7.327, 2.273, 10.703], [2.5, 8.381, 8.475], [2.096, 2.129, 6.81], [8.59, 2.023, 6.611], [3.167, 8.532, 11.563], [5.71, 4.23, 5.838], [5.738, 3.947, 9.102], [0.621, 4.842, 11.446], [8.872, 2.068, 11.058], [6.312, 0.8, 13.005], [2.645, 1.584, 19.651], [1.685, 7.072, 7.939], [0.053, 6.23, 6.201], [9.991, 10.393, 6.328], [1.025, 9.971, 6.553], [8.111, 5.097, 16.496], [6.66, 10.376, 8.789], [6.28, 5.552, 6.625], [3.852, 8.416, 7.593], [5.303, 1.534, 5.537], [3.381, 3.003, 6.385], [5.571, 2.79, 7.963], [1.128, 8.597, 5.724], [9.805, 9.922, 12.691], [5.718, 0.02, 5.984], [2.946, 6.941, 5.634], [7.622, 8.556, 16.503], [2.757, 10.161, 20.179], [6.39, 9.261, 22.77], [6.066, 4.715, 18.232], [3.132, 6.353, 18.075], [6.387, 4.014, 22.771], [0.9, 10.168, 20.934], [8.14, 3.688, 24.582], [8.14, 8.939, 24.583], [4.638, 5.128, 23.065], [8.349, 0.218, 20.929], [4.662, 10.397, 20.931], [7.949, 4.013, 18.223], [9.888, 9.262, 22.766], [1.146, 1.246, 24.53], [8.138, 10.377, 23.056], [9.784, 6.001, 20.337], [0.702, 10.374, 17.058], [6.674, 6.566, 20.43], [9.892, 1.287, 22.575], [4.64, 1.246, 24.529], [2.886, 4.015, 22.772], [6.482, 2.174, 12.09], [9.667, 10.16, 18.441], [4.64, 10.376, 23.057], [6.379, 0.976, 16.099], [1.137, 3.686, 24.59], [1.318, 9.131, 15.521], [2.168, 9.764, 18.284], [6.389, 6.538, 22.58], [2.888, 7.792, 24.161], [7.69, 0.752, 13.844], [2.888, 2.539, 24.157], [7.758, 0.236, 17.212], [9.889, 2.541, 24.158], [8.185, 6.198, 18.814], [9.67, 9.174, 20.23], [1.134, 8.939, 24.584], [1.139, 5.126, 23.064], [4.265, 4.638, 17.136], [5.118, 6.576, 16.443], [2.891, 1.292, 22.569], [3.266, 4.216, 19.164], [2.975, 6.037, 20.209], [4.634, 3.686, 24.585], [7.077, 6.733, 17.117], [4.628, 1.758, 15.709], [9.892, 4.011, 22.771], [8.132, 1.249, 24.527], [9.773, 4.083, 19.372], [1.145, 6.498, 24.533], [1.137, 10.378, 23.056], [5.049, 3.721, 15.486], [2.893, 6.542, 22.577], [2.887, 9.266, 22.775], [9.888, 6.538, 22.58], [8.14, 6.498, 24.535], [9.446, 10.412, 15.739], [6.314, 1.022, 20.42], [6.387, 1.288, 22.571], [4.64, 8.936, 24.583], [6.39, 7.79, 24.162], [7.305, 5.435, 13.161], [2.387, 4.205, 16.33], [9.889, 7.794, 24.159], [7.754, 2.613, 20.098], [8.004, 5.184, 21.041], [6.387, 2.541, 24.155], [8.141, 5.128, 23.062], [4.639, 6.495, 24.539], [6.616, 0.014, 18.776], [4.791, 5.67, 20.907], [8.337, 2.222, 17.438], [1.026, 1.778, 16.909], [5.102, 2.506, 20.055], [5.921, 7.549, 18.769], [8.341, 3.265, 14.613], [4.907, 1.048, 13.716], [3.376, 8.094, 19.916], [4.821, 5.271, 12.539], [1.177, 5.36, 20.924], [4.81, 7.678, 11.427], [0.191, 7.596, 19.638], [4.163, 2.472, 17.612], [8.23, 7.872, 20.762], [9.677, 2.133, 20.341], [1.101, 6.004, 14.603], [4.114, 8.118, 17.825], [3.176, 1.913, 10.507], [2.701, 9.99, 14.265], [2.641, 1.952, 14.941], [8.567, 9.308, 14.233]]}, "structure_after_r2SCAN": {"cell_angstrom": [10.5, 10.5, 30.0], "elements": "O Si O Si O O O O O O Si O Si O O O O Si O Si O O O Si O O Si O O O O Si Si Si O O Si O Si O O O O O O O Si Si Si O Si O Si Si O Si O O O O Si O Si Si O O O O O O Si O O Hf O O O O O O O Hf O O Hf O O Hf Hf Hf Hf O O O O O Hf O O O O O Hf O Hf Hf Hf O Hf O Hf Hf O O O Hf O Hf Hf O O O O Hf O O O O O O Hf O O Hf O O Hf O O Hf Hf O O O O O O O Ba O O Ba O O O O O Po Ba Po Ba Po O Po", "tags": "10001100010110110101101110011001111100011100111000100111100001000000010011211212221112221112221121211221212112211211211221221222211222112112221111111111111111111111", "positions_angstrom": [[0.695, 3.258, 10.775], [8.499, 0.38, 6.634], [6.005, 5.307, 8.226], [9.253, 5.872, 7.169], [4.058, 9.978, 15.788], [7.152, 3.64, 9.914], [2.183, 1.842, 8.414], [8.112, 10.235, 8.077], [0.698, 2.908, 6.494], [4.127, 9.875, 11.196], [9.8, 2.844, 7.341], [9.815, 4.859, 12.401], [10.303, 1.998, 10.251], [5.594, 0.103, 7.607], [0.312, 3.25, 14.668], [6.297, 9.054, 9.639], [1.512, 9.627, 8.083], [5.54, 9.018, 11.051], [10.091, 1.973, 8.678], [9.649, 7.026, 9.957], [4.613, 3.996, 10.217], [7.318, 10.379, 5.622], [6.634, 1.079, 9.844], [1.472, 2.646, 15.587], [6.486, 9.758, 12.158], [7.854, 5.862, 6.336], [1.434, 7.113, 6.319], [9.33, 7.059, 13.661], [2.75, 8.034, 10.016], [1.994, 0.681, 6.054], [9.397, 4.352, 7.707], [8.642, 6.036, 12.554], [0.262, 9.617, 11.317], [3.512, 2.486, 19.048], [0.282, 5.884, 10.233], [1.716, 9.233, 11.878], [5.011, 2.874, 6.419], [5.503, 6.865, 6.118], [4.252, 7.87, 6.126], [8.492, 6.786, 11.099], [1.958, 5.099, 12.239], [0.501, 0.612, 10.702], [9.069, 6.907, 8.432], [4.816, 9.271, 5.41], [10.199, 8.541, 10.246], [3.286, 8.008, 13.185], [7.339, 2.258, 10.685], [2.5, 8.381, 8.475], [2.096, 2.129, 6.81], [8.59, 2.023, 6.611], [3.202, 8.465, 11.539], [5.71, 4.23, 5.838], [5.738, 3.947, 9.102], [0.644, 4.793, 11.397], [8.884, 2.04, 11.05], [6.347, 0.709, 12.95], [2.374, 1.416, 19.432], [1.685, 7.072, 7.939], [0.053, 6.23, 6.201], [9.991, 10.393, 6.328], [1.025, 9.971, 6.553], [7.749, 4.804, 16.297], [6.66, 10.376, 8.789], [6.28, 5.552, 6.625], [3.852, 8.416, 7.593], [5.303, 1.534, 5.537], [3.381, 3.003, 6.385], [5.571, 2.79, 7.963], [1.128, 8.597, 5.724], [9.82, 9.791, 12.629], [5.718, 0.02, 5.984], [2.946, 6.941, 5.634], [7.317, 8.424, 16.315], [2.547, 10.012, 20.034], [6.135, 8.994, 22.528], [5.786, 4.624, 18.179], [2.882, 6.213, 17.853], [6.132, 3.747, 22.53], [0.69, 9.891, 20.71], [7.885, 3.421, 24.341], [7.884, 8.672, 24.342], [4.382, 4.861, 22.823], [8.008, -0.122, 20.661], [4.451, 10.162, 20.686], [7.646, 3.916, 18.084], [9.633, 8.995, 22.525], [0.891, 0.978, 24.288], [7.883, 10.11, 22.815], [9.533, 5.805, 20.13], [0.559, 10.15, 16.918], [6.396, 6.293, 20.219], [9.636, 1.02, 22.334], [4.385, 0.978, 24.288], [2.631, 3.748, 22.53], [6.518, 2.118, 12.091], [9.482, 9.947, 18.3], [4.385, 10.108, 22.816], [6.57, 1.254, 16.071], [0.882, 3.418, 24.348], [1.397, 8.997, 15.446], [2.077, 9.568, 18.099], [6.134, 6.271, 22.339], [2.633, 7.524, 23.92], [7.704, 0.619, 13.808], [2.633, 2.272, 23.915], [7.62, -0.068, 17.087], [9.634, 2.274, 23.916], [7.95, 5.964, 18.541], [9.431, 8.937, 20.138], [0.879, 8.672, 24.342], [0.884, 4.859, 22.823], [4.037, 4.513, 16.986], [4.888, 6.353, 16.21], [2.636, 1.025, 22.328], [3.011, 4.038, 18.965], [2.698, 5.85, 20.02], [4.379, 3.419, 24.344], [6.78, 6.566, 16.89], [4.67, 1.661, 15.647], [9.637, 3.744, 22.529], [7.877, 0.982, 24.286], [9.544, 3.927, 19.068], [0.89, 6.231, 24.292], [0.882, 10.111, 22.815], [4.863, 3.621, 15.335], [2.638, 6.274, 22.336], [2.632, 8.999, 22.533], [9.633, 6.27, 22.338], [7.886, 6.23, 24.294], [9.38, 10.018, 15.626], [6.094, 0.822, 20.217], [6.132, 1.021, 22.33], [4.385, 8.668, 24.342], [6.135, 7.522, 23.92], [7.31, 5.355, 13.071], [2.204, 3.998, 16.182], [9.634, 7.527, 23.918], [7.46, 2.43, 19.91], [7.738, 4.916, 20.76], [6.132, 2.273, 23.913], [7.886, 4.86, 22.821], [4.384, 6.228, 24.298], [6.323, -0.168, 18.495], [4.514, 5.457, 20.676], [8.553, 1.89, 17.688], [0.884, 1.539, 16.69], [4.819, 2.303, 19.95], [5.707, 7.369, 18.556], [8.333, 3.142, 14.363], [4.946, 0.909, 13.674], [3.16, 7.907, 19.734], [4.77, 5.234, 12.545], [0.917, 5.146, 20.687], [4.856, 7.602, 11.365], [-0.078, 7.384, 19.367], [4.02, 2.314, 17.478], [8.023, 7.554, 20.549], [9.371, 1.915, 19.62], [1.087, 5.863, 14.556], [3.859, 7.975, 17.72], [3.22, 1.86, 10.465], [2.802, 9.88, 14.238], [2.632, 1.725, 14.85], [8.499, 9.127, 13.995]]}, "run_times": ["melt and quench of 2 cells with the learned potential PET-MAD, 64 runs (164 atoms): 2,503 to 6,316 s each on 4 vCPUs (AMD EPYC, Intel Xeon).", "r²SCAN relaxation, 127 runs (164 atoms): 469 to 2,619 s each on 16 vCPUs (AMD EPYC, Intel Xeon).", "HSE06 single point, 4 runs (164 atoms): 750 to 1,124 s each on 16 vCPUs (AMD EPYC, Intel Xeon)."]}